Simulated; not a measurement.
{"formula": "KCu2MoCl8", "space_group": "P-1", "property": "electric field gradients and quadrupole couplings", "method": {"name": "r²SCAN+U+rVV10 (U = 2.7 eV on Mo)", "program": "dft", "known_error": "In our tests on 74 crystals, none a known magnet or with a U, 83 quadrupole couplings lay typically 10% from the measured ones, but small ones can be far off, and in four salts with nearly degenerate d orbitals Fe's Mössbauer splittings were mostly 1.6 to 3 times too large."}, "notes": ["The gradients are for atoms at rest. Vzz is the tensor's principal value of largest size. A coupling is the size of eQVzz/h, for the isotope's tabulated quadrupole moment Q (Stone, IAEA, INDC(NDS)-0833, 2021). A site's number counts its element's sites in the structure's order.", "The gradients are those of the magnetic state, whose order, uneven filling of the orbitals or slight distortion can give a site a gradient or an asymmetry that the structure's symmetry forbids. Where it makes a site's atoms differ, the largest is given. An NQR line leaves out the hyperfine field of that order, which would split it.", "The remaining notes are on the crystal's structure and ground state.", "r²SCAN binds monovalent Cu in halides too weakly against divalent Cu and the metal, by 0.3 to 0.5 eV for each Cu atom in our tests against measurement. So it makes the real CuCl, CuBr and CuI unstable, and halides with less Cu too stable.", "r²SCAN+U+rVV10 can choose the wrong magnetic order, or give one to a crystal that really has none."], "caution": "Some of these results are doubtful; see the notes after them.", "structure": {"cell": {"a": 5.982, "b": 6.448, "c": 8.268, "alpha": 71.24, "beta": 80.2, "gamma": 82.89}, "sites": [["K", "1a", 0, 0, 0], ["Cu", "2i", 0.4686, 0.5261, 0.8169], ["Mo", "1g", 0, 0.5, 0.5], ["Cl", "2i", 0.0846, 0.507, 0.7794], ["Cl", "2i", 0.1518, 0.8424, 0.3645], ["Cl", "2i", 0.365, 0.3094, 0.4532], ["Cl", "2i", 0.5017, 0.7723, 0.9553]], "relaxed_in": "r²SCAN+U+rVV10 (U = 2.7 eV on Mo)", "starting_structure": "a calculated one from the Alexandria database"}, "values": {"sites": {"K": {"Vzz_1e21_V_per_m2": -1.75, "asymmetry": 0.17, "isotope": "39K", "quadrupole_coupling_size_MHz": 2.55, "highest_NQR_line_MHz": 1.28}, "Cu": {"Vzz_1e21_V_per_m2": -7.93, "asymmetry": 0.24, "Vzz_axis": "at 76° to its shortest bond (to Cl)", "isotope": "63Cu", "quadrupole_coupling_size_MHz": 42.2, "highest_NQR_line_MHz": 21.3}, "Mo": {"Vzz_1e21_V_per_m2": 9.51, "asymmetry": 0.98, "isotope": "95Mo", "quadrupole_coupling_size_MHz": 5.06, "highest_NQR_line_MHz": 1.34}, "Cl1": {"Vzz_1e21_V_per_m2": 11.8, "asymmetry": 0.61, "isotope": "35Cl", "quadrupole_coupling_size_MHz": 23.4, "highest_NQR_line_MHz": 12.4}, "Cl2": {"Vzz_1e21_V_per_m2": 10.1, "asymmetry": 0.8, "isotope": "35Cl", "quadrupole_coupling_size_MHz": 19.9, "highest_NQR_line_MHz": 10.9}, "Cl3": {"Vzz_1e21_V_per_m2": 10.6, "asymmetry": 0.97, "isotope": "35Cl", "quadrupole_coupling_size_MHz": 21.0, "highest_NQR_line_MHz": 12.0}, "Cl4": {"Vzz_1e21_V_per_m2": -9.75, "asymmetry": 0.76, "isotope": "35Cl", "quadrupole_coupling_size_MHz": 19.3, "highest_NQR_line_MHz": 10.5}}}, "ground_state": {"method": "r²SCAN+U+rVV10", "program": "dft", "energy_above_hull_meV_per_atom": 88, "magnetic_order": "ferrimagnetic"}, "notes_on_the_results": {"notes": ["By Löwdin's projections, Cu's d orbitals hold 9.60 electrons, and dxy + dx²−y² − (dxz + dyz)/2 − dz² is −0.30, with z along the axis of Vzz. These counts move charge from anions to cations, so they compare only between sites with like neighbours, and to about 0.03 electron. A positive imbalance makes Vzz more positive, but uneven p orbitals, which aren't counted, often outweigh it.", "Where the asymmetry is near 1, Vzz's sign and axis say little.", "The remaining notes are on the crystal's structure and ground state.", "The electrons with a U may settle in several states, and this is the lowest that a search found in this cell.", "The gap in r²SCAN+U+rVV10 may be too narrow, but a U on Mo or W can also open a gap in a crystal that is really a metal."]}, "run_times": {"this_property": ["r²SCAN+U+rVV10 single point with electric field gradients (12 atoms, 144 k-points, spin-polarised): 1.8 min on 16 vCPUs (Intel Xeon).", "r²SCAN+U+rVV10 single point (12 atoms, 144 k-points, spin-polarised): 73 s on 16 vCPUs (Intel Xeon).", "Together these used 48 vCPU-minutes."]}}